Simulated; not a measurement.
{"formula": "Ca3Ni4Si4", "space_group": "I-43m", "property": "electric field gradients and quadrupole couplings", "method": {"name": "r²SCAN", "program": "our DFT code", "known_error": "In our tests on 74 crystals, 83 quadrupole couplings of various elements lay typically 10% from the measured ones, and within 25% four times in five, though small ones can be far off."}, "notes": ["The gradients are for atoms at rest. Vzz is the tensor's principal value of largest size. A coupling is the size of eQVzz/h, for the isotope's tabulated quadrupole moment Q (Stone, IAEA, INDC(NDS)-0833, 2021).", "The gradient at Ni is less sure than the known error says. In our repeats of gradients over 0.3 × 10²¹ V/m² that passed our other checks, our DFT code's and VASP's sizes differed by over a quarter at 17 of 48 sites of Ni and 12 of 44 of Ir, against 4% of all others."], "caution": "Some of these results are doubtful; see the notes after them.", "structure": {"cell": {"a": 7.15}, "sites": [["Ca", "6b", 0, 0.5, 0.5], ["Ni", "8c", 0.1335, 0.1335, 0.1335], ["Si", "8c", 0.3134, 0.3134, 0.3134]], "relaxed_in": "r²SCAN", "starting_structure": "a calculated one from the Alexandria database"}, "values": {"sites": {"Ca": {"Vzz_1e21_V_per_m2": -6.03, "asymmetry": 0.0, "Vzz_axis": "along ⟨100⟩", "isotope": "43Ca", "quadrupole_coupling_size_MHz": 5.95, "highest_NQR_line_MHz": 1.28}, "Ni": {"Vzz_1e21_V_per_m2": -0.14, "asymmetry": 0.0, "isotope": "61Ni", "quadrupole_coupling_size_MHz": 0.537, "highest_NQR_line_MHz": 0.269}, "Si": {"Vzz_1e21_V_per_m2": -4.43, "asymmetry": 0.0}}}, "ground_state": {"method": "r²SCAN", "program": "our DFT code", "energy_above_hull_meV_per_atom": 8, "magnetic_order": "none"}, "notes_on_the_results": {"notes": ["Among the atoms of Ca, Vzz lies along 3 different directions.", "At Ni and Si, a coarser mesh of k-points may change the gradient by up to a quarter, or by 0.04 × 10²¹ V/m² where it is small."]}, "run_times": {"this_property": ["Our DFT code, r²SCAN single point with electric field gradients, 2 runs (11 atoms): 13 s (8×8×8 k-mesh) and 23 s (11×11×11 k-mesh) on 4 vCPUs (AMD EPYC)."]}}